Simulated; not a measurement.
{"material": "amorphous Si₈₄Zr₁₆ oxynitride with 79% N", "family": "silicate glasses and oxynitrides", "design": {"base": "Si", "second": "Zr", "second_percent": 16, "third": null, "third_percent": 0, "fourth": null, "fourth_percent": 0, "nitrogen": 79}, "nominal_atomic_percent": {"N": 46.54, "O": 12.37, "Si": 34.52, "Zr": 6.57}, "method": "One cell of this glass, which learned potentials quenched from the melt and DFT then relaxed. One cell's values scatter about the glass's. Springs kept the hot anions from pairing. So fast a quench leaves more disorder than a real glass has, and the composition may really crystallise or unmix. VASP then calculated the cells in r²SCAN+rVV10 at one k-point, without spin. A cell counts as relaxed if no force is over 0.15 eV/Å. A learned potential proposes how the ions follow a strain or a field, and directions in which it slides are pinned. That can leave one cell's modulus a fifth too high. The moduli are Voigt's averages, an upper bound. Neighbours are counted within 1.32 times the cation's usual distance to its three nearest anions, and their means are over the cations. The mean bond length averages each kind of bond's median. The formation energy is from the elements' crystals and molecules, whose runs had their own cutoff and k-meshes, with no correction. The electrons' responses are plain r²SCAN's. The spectrum is of independent electrons on a finer mesh, with the empty bands raised by HSE06's shift. Tauc's line is fitted where α is 30,000 to 200,000 per cm, and no gap is given where it ends well below the cells' lowest transitions. The index is at 633 nm, from ε∞ in a finite field, with that spectrum's dispersion.", "check_against_measurements": {"summary": "Against measurements on dense films and bulk glasses of oxides and oxynitrides, this method's mean error, and its root-mean-square error in a change, were: density 1% low and 5% (45 cases); Young's modulus 18% low and 21% (29 cases); index 1% high and 3% (34 cases); dielectric constant κ 3% low and 37% (76 cases); Tauc gap 13% low and 23% (31 cases, and 1 with no value). Over amorphous materials of all sorts, they were 1% high and 2% for 50 bond lengths, and 1% high and 13% for 53 coordination numbers. No formation energy or thermal conductivity was compared.", "properties": {"density": {"bar": "met", "least_change_taken_as_resolved": "12%"}, "Young's modulus": {"bar": "missed, with an error in a change of 21% (23% among films), against a bar of 11% and 64% for predicting no change", "least_change_taken_as_resolved": "26%"}, "refractive index": {"bar": "missed, with an error in a change of 4.1% among films, against a bar of 3.5% and 19% for predicting no change", "least_change_taken_as_resolved": "7%"}, "dielectric constant κ": {"bar": "missed, with an error in a change of 37% (45% among films), against a bar of 15% and 90% for predicting no change", "least_change_taken_as_resolved": "57%"}, "Tauc gap": {"bar": "missed, with an error in a change of 23%, against a bar of 9% and 39% for predicting no change", "least_change_taken_as_resolved": "26%"}, "mean bond length": {"bar": "missed, with an error in a change of 2.7% among films, against a bar of 2% and 22% for predicting no change", "least_change_taken_as_resolved": "4%"}, "mean coordination number": {"bar": "missed, with an error in a change of 13% (15% among films), against a bar of 10% and 69% for predicting no change", "least_change_taken_as_resolved": "17%"}}}, "atoms_in_the_cell": {"N": 48, "O": 12, "Si": 35, "Zr": 7}, "density_g_per_cm3": 3.55, "youngs_modulus_gpa": 215.345, "mean_coordination": 4.333, "mean_bond_length_angstrom": 1.831, "formation_energy_ev_per_atom": -1.51, "static_dielectric_constant": 10.619, "refractive_index": 2.131, "tauc_gap_ev": 3.147, "bulk_modulus_gpa": 152.499, "shear_modulus_gpa": 85.14, "electronic_dielectric_constant": 4.356, "hse06_gap_between_levels_at_gamma_ev": 3.26, "failures": [], "structure_from_the_learned_potential": {"cubic_cell_side_angstrom": 10.516, "positions_angstrom": {"N": [[8.593, 1.032, 0.743], [10.285, 4.846, 8.494], [1.443, 8.646, 0.996], [9.427, 5.87, 2.782], [7.121, 4.61, 2.066], [4.047, 9.398, 2.122], [1.407, 5.528, 0.246], [6.172, 6.854, 5.861], [3.549, 5.949, 5.396], [0.012, 8.081, 3.605], [9.227, 8.696, 1.212], [6.554, 3.846, 9.692], [5.14, 10.004, 6.995], [8.732, 6.797, 5.886], [10.182, 9.684, 9.05], [4.826, 4.037, 1.841], [2.219, 1.179, 6.823], [8.414, 0.787, 7.877], [4.5, 10.216, 4.553], [0.606, 5.39, 5.275], [3.493, 7.578, 0.076], [2.399, 7.063, 2.728], [5.978, 6.262, 0.07], [7.255, 4.095, 5.118], [3.356, 1.628, 2.595], [5.242, 4.443, 7.229], [7.662, 6.009, 8.154], [2.431, 3.555, 6.381], [2.477, 3.117, 0.904], [10.387, 2.665, 6.967], [8.801, 5.376, 0.098], [6.783, 2.006, 2.992], [5.97, 1.961, 5.7], [9.806, 3.419, 1.899], [4.322, 2.349, 8.69], [4.279, 6.86, 7.946], [0.766, 1.096, 1.529], [2.686, 4.529, 3.301], [8.582, 1.636, 5.2], [7.586, 8.8, 7.716], [3.289, 0.377, 10.512], [7.819, 3.212, 7.489], [5.18, 6.485, 3.037], [1.826, 3.144, 8.946], [9.425, 0.052, 3.29], [1.826, 10.087, 3.592], [0.806, 2.21, 4.258], [6.15, 0.444, 9.289]], "O": [[7.071, 9.993, 4.88], [9.567, 9.655, 6.054], [5.65, 1.928, 0.622], [7.72, 7.774, 3.242], [1.821, 6.132, 7.498], [3.847, 4.789, 9.648], [2.091, 8.143, 6.076], [2.689, 8.959, 8.255], [5.51, 8.597, 9.425], [6.919, 9.857, 2.028], [10.462, 7.297, 9.692], [9.919, 2.528, 9.809]], "Si": [[8.772, 4.751, 1.673], [8.488, 10.226, 1.776], [2.171, 6.935, 0.955], [2.403, 1.449, 1.1], [1.261, 2.338, 5.897], [4.832, 7.155, 9.61], [3.397, 3.348, 2.34], [0.213, 3.232, 8.569], [2.878, 2.515, 7.742], [4.777, 1.181, 9.941], [10.356, 8.755, 10.391], [8.695, 10.501, 4.847], [1.463, 8.547, 2.841], [2.401, 4.2, 10.161], [9.055, 9.768, 7.861], [2.104, 5.191, 6.111], [3.526, 6.027, 3.642], [9.94, 2.033, 0.907], [2.71, 7.495, 7.591], [9.233, 7.582, 2.581], [6.407, 3.417, 6.52], [3.497, 0.079, 3.245], [7.303, 5.401, 9.709], [5.729, 0.283, 5.619], [8.808, 1.982, 6.831], [3.242, 9.235, 0.618], [5.055, 3.907, 8.894], [6.167, 2.972, 1.845], [0.534, 0.793, 3.256], [7.467, 7.242, 7.001], [6.144, 9.591, 8.315], [10.334, 5.738, 9.915], [7.211, 2.44, 4.48], [5.684, 5.511, 1.636], [4.859, 6.018, 6.565]], "Zr": [[7.599, 1.863, 9.522], [5.801, 8.841, 3.205], [9.048, 4.896, 6.888], [0.598, 4.322, 3.388], [3.121, 9.939, 6.459], [0.114, 7.502, 5.502], [7.229, 5.954, 4.22]]}}, "structure_relaxed_by_dft": {"cubic_cell_side_angstrom": 10.516, "positions_angstrom": {"N": [[8.599, 1.032, 0.738], [10.284, 4.84, 8.498], [1.439, 8.638, 0.991], [9.399, 5.862, 2.808], [7.115, 4.59, 2.06], [4.045, 9.407, 2.132], [1.417, 5.534, 0.22], [6.174, 6.861, 5.859], [3.547, 5.952, 5.396], [0.005, 8.081, 3.592], [9.219, 8.691, 1.202], [6.572, 3.853, 9.684], [5.135, 10.003, 7.006], [8.737, 6.795, 5.881], [10.21, 9.694, 9.044], [4.811, 4.044, 1.883], [2.219, 1.18, 6.828], [8.431, 0.79, 7.893], [4.484, 10.219, 4.568], [0.584, 5.388, 5.288], [3.504, 7.578, 0.08], [2.399, 7.069, 2.721], [5.985, 6.257, 0.073], [7.259, 4.093, 5.097], [3.343, 1.631, 2.602], [5.243, 4.445, 7.227], [7.679, 6.014, 8.152], [2.433, 3.551, 6.369], [2.489, 3.114, 0.894], [10.383, 2.677, 6.957], [8.808, 5.391, 0.11], [6.776, 1.991, 2.984], [5.965, 1.966, 5.693], [9.812, 3.42, 1.903], [4.338, 2.343, 8.675], [4.287, 6.858, 7.95], [0.768, 1.091, 1.53], [2.644, 4.537, 3.299], [8.576, 1.628, 5.199], [7.589, 8.807, 7.717], [3.298, 0.374, 10.511], [7.819, 3.212, 7.473], [5.171, 6.49, 3.037], [1.836, 3.145, 8.933], [9.417, 0.041, 3.284], [1.819, 10.082, 3.594], [0.795, 2.191, 4.266], [6.17, 0.441, 9.302]], "O": [[7.056, 9.992, 4.878], [9.565, 9.649, 6.044], [5.653, 1.957, 0.61], [7.711, 7.78, 3.237], [1.826, 6.124, 7.501], [3.862, 4.778, 9.656], [2.097, 8.133, 6.068], [2.672, 8.948, 8.261], [5.515, 8.601, 9.433], [6.91, 9.86, 2.022], [10.45, 7.301, 9.68], [9.926, 2.532, 9.814]], "Si": [[8.771, 4.748, 1.677], [8.481, 10.222, 1.77], [2.175, 6.938, 0.946], [2.402, 1.447, 1.093], [1.26, 2.327, 5.901], [4.839, 7.158, 9.616], [3.373, 3.348, 2.349], [0.22, 3.228, 8.565], [2.892, 2.517, 7.731], [4.79, 1.183, 9.938], [10.36, 8.757, 10.388], [8.685, 10.497, 4.839], [1.459, 8.545, 2.836], [2.405, 4.195, 10.149], [9.062, 9.766, 7.867], [2.101, 5.19, 6.108], [3.515, 6.03, 3.643], [9.946, 2.032, 0.913], [2.72, 7.483, 7.592], [9.222, 7.576, 2.575], [6.407, 3.425, 6.507], [3.489, 0.083, 3.255], [7.315, 5.414, 9.708], [5.715, 0.288, 5.626], [8.808, 1.977, 6.83], [3.257, 9.233, 0.621], [5.069, 3.903, 8.89], [6.155, 2.982, 1.859], [0.526, 0.78, 3.257], [7.472, 7.245, 6.994], [6.15, 9.593, 8.32], [10.337, 5.741, 9.91], [7.21, 2.431, 4.471], [5.679, 5.51, 1.644], [4.866, 6.02, 6.564]], "Zr": [[7.61, 1.866, 9.524], [5.8, 8.849, 3.212], [9.065, 4.894, 6.884], [0.573, 4.295, 3.443], [3.117, 9.936, 6.478], [0.1, 7.539, 5.5], [7.235, 5.963, 4.217]]}}, "run_times": ["melt and quench on the learned potential PET-MAD-S 1.6 (with VASP's single points, to correct its pressure), 6 runs (100 to 102 atoms): 4,297 to 7,811 s each on 4 vCPUs (AMD EPYC, Intel Xeon).", "r²SCAN+rVV10 relaxation in VASP, 6 runs (100 to 102 atoms): 246 to 431 s each on 16 vCPUs (AMD EPYC).", "r²SCAN response to a field in VASP, 4 runs (100 to 102 atoms): 638 to 1,951 s each on 16 vCPUs (AMD EPYC, Intel Xeon).", "r²SCAN+rVV10 force constants in VASP, 4 runs (100 to 102 atoms): 340 to 801 s each on 16 vCPUs (AMD EPYC, Intel Xeon).", "r²SCAN+rVV10 elastic constants in VASP, 6 runs (100 to 102 atoms): 484 to 910 s each on 16 vCPUs (AMD EPYC, Intel Xeon).", "HSE06 levels in VASP, 4 runs (100 to 102 atoms): 119 to 232 s each on 16 vCPUs (AMD EPYC, Intel Xeon).", "r²SCAN optical spectrum in VASP, 4 runs (100 to 102 atoms): 371 to 549 s each on 16 vCPUs (Intel Xeon)."]}